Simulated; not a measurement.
{"formula": "SrHfO3", "space_group": "Pnma", "property": "cell", "units": {"volume": "Å³ per atom", "a": "Å", "b": "Å", "c": "Å"}, "notes": ["A calculated cell leaves out zero-point and thermal expansion, unless its method names them.", "The starting structure is a calculated one from the Materials Project, with 20 atoms in the primitive cell.", "A method without structure_from relaxed the crystal itself. Its time sums all of its runs on this crystal, with any search of magnetic orders. A method with structure_from starts from that ground state, whose runs its time leaves out, and so does one with relaxed_again_from, which then relaxes the crystal by its own method. Runs on elements and free atoms, which many crystals share, are mostly left out too. Machines differ, so like runs' times can differ severalfold. K-points are counted before symmetry."], "calculated": {"the local density approximation": [{"method": "LDA", "program": "our DFT code", "values": {"volume": 13.1, "a": 5.728, "b": 8.048, "c": 5.682}, "vCPU_hours": 0.1, "longest_run": "Our DFT code, LDA single point (20 atoms, 150 k-points): 20 s on 4 vCPUs (AMD EPYC)"}], "GGAs": [{"method": "AM05", "program": "VASP 6.6.1", "values": {"volume": 13.55, "a": 5.789, "b": 8.142, "c": 5.748}}, {"method": "BLYP", "program": "our DFT code", "values": {"volume": 14.32, "a": 5.9, "b": 8.295, "c": 5.852}, "vCPU_hours": 0.15, "longest_run": "Our DFT code, BLYP relaxation (20 atoms, 36 k-points, 6 steps): 23 s on 4 vCPUs (AMD EPYC)"}, {"method": "PBE", "program": "VASP 6.6.1", "values": {"volume": 13.96, "a": 5.846, "b": 8.225, "c": 5.806}}, {"method": "PBE", "program": "our DFT code", "values": {"volume": 13.95, "a": 5.847, "b": 8.223, "c": 5.805}, "vCPU_hours": 0.12, "longest_run": "Our DFT code, PBE single point (20 atoms, 150 k-points): 21 s on 4 vCPUs (AMD EPYC)"}, {"method": "PBEsol", "program": "our DFT code", "values": {"volume": 13.48, "a": 5.781, "b": 8.127, "c": 5.738}, "vCPU_hours": 0.11, "longest_run": "Our DFT code, PBEsol single point (20 atoms, 150 k-points): 16 s on 4 vCPUs (AMD EPYC)"}, {"method": "PBEsol", "program": "VASP 6.6.1", "values": {"volume": 13.5, "a": 5.782, "b": 8.132, "c": 5.741}}, {"method": "revPBE", "program": "our DFT code", "values": {"volume": 14.23, "a": 5.883, "b": 8.277, "c": 5.844}, "vCPU_hours": 0.11, "longest_run": "Our DFT code, revPBE single point (20 atoms, 150 k-points): 17 s on 4 vCPUs (AMD EPYC)"}, {"method": "RPBE", "program": "our DFT code", "values": {"volume": 14.33, "a": 5.897, "b": 8.297, "c": 5.857}, "vCPU_hours": 0.1, "longest_run": "Our DFT code, RPBE single point (20 atoms, 150 k-points): 17 s on 4 vCPUs (AMD EPYC)"}], "GGAs with dispersion forces": [{"method": "BEEF-vdW", "program": "VASP 6.6.1", "values": {"volume": 14.06, "a": 5.858, "b": 8.246, "c": 5.823}}, {"method": "optB86b-vdW", "program": "VASP 6.6.1", "values": {"volume": 13.68, "a": 5.804, "b": 8.17, "c": 5.77}}, {"method": "optB88-vdW", "program": "VASP 6.6.1", "values": {"volume": 13.79, "a": 5.821, "b": 8.192, "c": 5.785}}, {"method": "PBE+D3", "program": "our DFT code", "values": {"volume": 13.71, "a": 5.811, "b": 8.175, "c": 5.771}, "vCPU_hours": 0.093, "longest_run": "Our DFT code, PBE+D3 single point (20 atoms, 150 k-points): 17 s on 4 vCPUs (AMD EPYC)"}, {"method": "rev-vdW-DF2", "program": "VASP 6.6.1", "values": {"volume": 13.71, "a": 5.808, "b": 8.175, "c": 5.773}}, {"method": "revPBE+D3", "program": "our DFT code", "values": {"volume": 13.76, "a": 5.816, "b": 8.185, "c": 5.778}, "vCPU_hours": 0.15, "longest_run": "Our DFT code, revPBE+D3 relaxation (20 atoms, 36 k-points, 5 steps): 20 s on 4 vCPUs (AMD EPYC)"}, {"method": "rVV10", "program": "VASP 6.6.1", "values": {"volume": 14.06, "a": 5.861, "b": 8.244, "c": 5.821}}, {"method": "vdW-DF-cx", "program": "VASP 6.6.1", "values": {"volume": 13.57, "a": 5.789, "b": 8.148, "c": 5.755}}, {"method": "vdW-DF2", "program": "VASP 6.6.1", "values": {"volume": 14.52, "a": 5.924, "b": 8.334, "c": 5.882}}, {"method": "vdW-DF3-opt2", "program": "VASP 6.6.1", "values": {"volume": 13.65, "a": 5.801, "b": 8.163, "c": 5.765}}], "meta-GGAs": [{"method": "LAK", "program": "VASP 6.6.1", "values": {"volume": 13.93, "a": 5.836, "b": 8.22, "c": 5.808}}, {"method": "MS2", "program": "VASP 6.6.1", "values": {"volume": 13.57, "a": 5.787, "b": 8.149, "c": 5.757}}, {"method": "revTPSS", "program": "VASP 6.6.1", "values": {"volume": 13.73, "a": 5.808, "b": 8.179, "c": 5.78}}, {"method": "r²SCAN", "program": "our DFT code", "values": {"volume": 13.65, "a": 5.798, "b": 8.164, "c": 5.768}, "vCPU_hours": 0.2, "longest_run": "Our DFT code, r²SCAN relaxation (20 atoms, 36 k-points, 4 steps): 44 s on 4 vCPUs (Intel Xeon)"}, {"method": "r²SCAN", "program": "VASP 6.6.1", "values": {"volume": 13.64, "a": 5.795, "b": 8.162, "c": 5.767}}, {"method": "r²SCAN", "program": "ABINIT 10.8.3", "values": {"volume": 13.56, "a": 5.782, "b": 8.145, "c": 5.759}}, {"method": "r²SCAN+D3", "program": "our DFT code", "values": {"volume": 13.55, "a": 5.782, "b": 8.143, "c": 5.754}, "vCPU_hours": 0.12, "longest_run": "Our DFT code, r²SCAN+D3 relaxation (20 atoms, 36 k-points, 5 steps): 23 s on 4 vCPUs (AMD EPYC)"}, {"method": "r²SCAN+D4", "program": "our DFT code", "values": {"volume": 13.58, "a": 5.788, "b": 8.15, "c": 5.758}, "vCPU_hours": 0.14, "longest_run": "Our DFT code, r²SCAN+D4 single point (20 atoms, 150 k-points): 25 s on 4 vCPUs (AMD EPYC)"}, {"method": "r²SCAN+rVV10", "program": "our DFT code", "values": {"volume": 13.54, "a": 5.78, "b": 8.142, "c": 5.753}, "vCPU_hours": 0.17, "H100_GPU_hours": 0.0008, "longest_run": "Our DFT code, r²SCAN+rVV10 relaxation (20 atoms, 36 k-points, 5 steps): 70 s on 4 vCPUs (AMD EPYC 7R43)"}, {"method": "SCAN", "program": "VASP 6.6.1", "values": {"volume": 13.5, "a": 5.778, "b": 8.135, "c": 5.745}}], "hybrid functionals": [{"method": "B3LYP", "program": "our DFT code", "values": {"volume": 13.97, "a": 5.85, "b": 8.226, "c": 5.808}, "vCPU_hours": 0.6, "longest_run": "Our DFT code, B3LYP relaxation (20 atoms, 18 k-points, 5 steps): 54 s on 16 vCPUs (Intel Xeon)"}, {"method": "HSE06", "program": "our DFT code", "values": {"volume": 13.65, "a": 5.801, "b": 8.166, "c": 5.764}, "vCPU_hours": 0.45, "longest_run": "Our DFT code, r²SCAN relaxation (20 atoms, 36 k-points, 4 steps): 44 s on 4 vCPUs (Intel Xeon)"}, {"method": "HSE06", "program": "VASP 6.6.1", "values": {"volume": 13.57, "a": 5.788, "b": 8.15, "c": 5.753}}, {"method": "HSE06+D3", "program": "our DFT code", "values": {"volume": 13.33, "a": 5.755, "b": 8.101, "c": 5.719}, "vCPU_hours": 0.56, "H100_GPU_hours": 0.0008, "longest_run": "Our DFT code, r²SCAN+rVV10 relaxation (20 atoms, 36 k-points, 5 steps): 70 s on 4 vCPUs (AMD EPYC 7R43)"}, {"method": "HSEsol", "program": "our DFT code", "values": {"volume": 13.33, "a": 5.757, "b": 8.098, "c": 5.718}, "vCPU_hours": 1.3, "longest_run": "Our DFT code, HSEsol relaxation (20 atoms, 18 k-points, 6 steps): 2.8 min on 16 vCPUs (AMD EPYC)"}, {"method": "PBE0", "program": "our DFT code", "values": {"volume": 13.65, "a": 5.801, "b": 8.166, "c": 5.764}, "vCPU_hours": 0.52, "longest_run": "Our DFT code, r²SCAN relaxation (20 atoms, 36 k-points, 4 steps): 44 s on 4 vCPUs (Intel Xeon)"}, {"method": "r²SCAN0", "program": "our DFT code", "values": {"volume": 13.5, "a": 5.775, "b": 8.136, "c": 5.747}, "vCPU_hours": 0.31, "H100_GPU_hours": 0.0017, "longest_run": "Our DFT code, r²SCAN relaxation (20 atoms, 36 k-points, 4 steps): 44 s on 4 vCPUs (Intel Xeon)"}, {"method": "r²SCANh", "program": "our DFT code", "values": {"volume": 13.58, "a": 5.787, "b": 8.153, "c": 5.758}, "vCPU_hours": 0.46, "longest_run": "Our DFT code, r²SCAN relaxation (20 atoms, 36 k-points, 4 steps): 44 s on 4 vCPUs (Intel Xeon)"}]}, "without_a_value": [{"methods": ["r²SCAN-L in VASP"], "why": "Our set-up doesn't run it."}, {"methods": ["OFR2 in VASP"], "why": "Our set-up doesn't run it."}]}